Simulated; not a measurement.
{"formula": "Ta2SiTe4", "space_group": "P2_1/c", "property": "electric field gradients and quadrupole couplings", "method": {"name": "r²SCAN+rVV10", "program": "dft", "known_error": "In our tests on 74 crystals, 83 quadrupole couplings of various elements lay typically 10% from the measured ones, and within 25% four times in five, though small ones can be far off."}, "notes": ["The gradients are for atoms at rest. Vzz is the tensor's principal value of largest size. A coupling is the size of eQVzz/h, for the isotope's tabulated quadrupole moment Q (Stone, IAEA, INDC(NDS)-0833, 2021). A site's number counts its element's sites in the structure's order.", "Spin–orbit coupling is left out, which can move the gradients at and beside Ta and Te. In our tests it moved some heavy elements' by next to nothing, and Bi's in Bi₂Se₃ by over half."], "caution": "The crystal's structure or ground state is in some doubt; see the notes after the results.", "values": {"sites": {"Ta1": {"Vzz_1e21_V_per_m2": -23.6, "asymmetry": 0.02, "Vzz_axis": "towards a neighbouring Ta", "isotope": "181Ta", "quadrupole_coupling_size_MHz": 1811, "highest_NQR_line_MHz": 388}, "Ta2": {"Vzz_1e21_V_per_m2": -23.7, "asymmetry": 0.02, "Vzz_axis": "towards a neighbouring Ta", "isotope": "181Ta", "quadrupole_coupling_size_MHz": 1818, "highest_NQR_line_MHz": 390}, "Si": {"Vzz_1e21_V_per_m2": -7.51, "asymmetry": 0.59}, "Te1": {"Vzz_1e21_V_per_m2": -17.3, "asymmetry": 0.53}, "Te2": {"Vzz_1e21_V_per_m2": -17.3, "asymmetry": 0.52}, "Te3": {"Vzz_1e21_V_per_m2": -17.1, "asymmetry": 0.53}, "Te4": {"Vzz_1e21_V_per_m2": -17.4, "asymmetry": 0.56}}}, "structure": {"cell": {"a": 6.342, "b": 7.87, "c": 15.09, "beta": 106.91}, "sites": [["Ta", "4e", 0.1463, 0.036, 0.2498], ["Ta", "4e", 0.3539, 0.7133, 0.2501], ["Si", "4e", 0.25, 0.1254, 0.7503], ["Te", "4e", 0.0644, 0.2364, 0.8808], ["Te", "4e", 0.116, 0.7347, 0.8806], ["Te", "4e", 0.3841, 0.5156, 0.6191], ["Te", "4e", 0.4349, 0.0152, 0.6195]], "relaxed_in": "r²SCAN+rVV10", "starting_structure": "a guess, made by putting other elements into another crystal's structure, and relaxing or resizing it with learned potentials"}, "ground_state": {"method": "r²SCAN+rVV10", "program": "dft", "energy_above_hull_meV_per_atom": 0, "magnetic_order": "none"}, "notes_on_the_results": {"notes": ["By Löwdin's projections, Ta1's d orbitals hold 4.20 electrons, and dxy + dx²−y² − (dxz + dyz)/2 − dz² is −0.25, with z along the axis of Vzz; Ta2's d orbitals hold 4.20 electrons, and dxy + dx²−y² − (dxz + dyz)/2 − dz² is −0.25, with z along the axis of Vzz. These counts move charge from anions to cations, so they compare only between sites with like neighbours, and to about 0.03 electron. A positive imbalance makes Vzz more positive, but uneven p orbitals, which aren't counted, often outweigh it.", "The remaining notes are on the crystal's structure and ground state.", "The ground state's band edges weren't searched for again with spin–orbit coupling, so its gap with that may be too wide.", "In r²SCAN+rVV10, a gap as narrow as this crystal's is often half the real one, or less."]}, "run_times": {"this_property": ["r²SCAN+rVV10 single point with electric field gradients (28 atoms, 60 k-points): 29 s on 16 vCPUs (AMD EPYC).", "r²SCAN+rVV10 single point (28 atoms, 60 k-points): 40 s on 16 vCPUs (AMD EPYC).", "Together these used 18 vCPU-minutes."]}}